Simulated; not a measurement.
{"formula": "InN", "space_group": "Fm-3m", "property": "refractive index and optical absorption", "method": {"name": "r²SCAN by independent particles, moved to HSE06's gap, without excitons, local fields, phonons or spin–orbit coupling", "program": "dft", "known_error": "In our tests on 54 crystals with direct gaps over 1.2 eV, it missed the refractive index measured below the gap by 3% on average, while Abbe numbers were about a quarter too high, and absorption near the edge was often only half the measured."}, "notes": ["The remaining notes are on the crystal's structure and ground state.", "A real form can lie above another if it is made at high pressure or temperature. DFT can also misrank two forms, as r²SCAN puts rutile above anatase, and hcp Co above bcc."], "caution": "Some of these results are doubtful; see the notes after them.", "structure": {"cell": {"a": 4.655}, "sites": [["In", "4a", 0, 0, 0], ["N", "4b", 0.5, 0.5, 0.5]], "relaxed_in": "r²SCAN", "starting_structure": "a calculated one from the Materials Project"}, "values": {"refractive_index_at_long_wavelengths": 2.81, "electronic_permittivity": 7.89, "refractive_index_at_589_nm": 3.09, "abbe_number": null, "onset_of_direct_absorption_at_1_per_μm_eV": 1.84, "onset_above_band_gap_eV": 0.88, "onset_of_direct_absorption_at_10_per_μm_eV": 3.1, "direct_absorption_at_589_nm_per_μm": 4.0, "efficiency_of_an_ideal_solar_cell_0.5_μm_thick_by_direct_absorption_percent": 10.8}, "measured": ["Measured on InN (P63mc): electronic permittivity 8.4 (direction not distinguished).", "Measured on InN (P63mc): electronic permittivity 8.4.", "Measured on InN (wurtzite, P63mc): refractive index 2.5 (300 K).", "Measured on InN (P63mc): refractive index 3.12 (near the band-gap wavelength).", "Measured on InN (wurtzite, P63mc): refractive index 2.93 (at photon energy near the band gap)."], "ground_state": {"method": "r²SCAN", "program": "dft", "energy_above_hull_meV_per_atom": 169, "magnetic_order": "none"}, "notes_on_the_results": {"notes": ["Every transition is moved up by 0.56 eV, which makes the least direct gap 1.83 eV, as in HSE06. The band gap in HSE06 is 0.96 eV, and without phonons nothing is absorbed between the two.", "The transition across r²SCAN's least direct gap, at Γ, is allowed: its Kane energy 2|p|²/m is 13.83 eV, as a mean over polarisations. That is summed over the 3 transitions within about 0.03 eV of the lowest.", "Up to 9 eV, the mean ε₂, smoothed, has peaks of 17 at 6.4 eV and 5.1 at 8.7 eV.", "Light of 589 nm lies above the direct gap, so the index there is the real part of a complex one, which we haven't tested and which can change fast with the wavelength. The index doesn't rise from 656 nm to 486, where it is 3.11 and 3.07, so it has no Abbe number.", "Sunlight (AM1.5G) offers 50.2 mA/cm² above the band gap of 0.96 eV, of which a film 500 nm thick on a mirror, with no reflection at its front, absorbs 18.1 by direct transitions. With only the radiative loss of a perfect absorber with that gap, a film's efficiency would be 10.8%. With so indirect a gap a real film also absorbs with a phonon's help, as silicon does, and could be far more efficient.", "The onsets share the error of HSE06's gap. In our tests on 27 semiconductors to which it gave under 1 eV, HSE06 missed the measured gap by 0.2 eV on average.", "The remaining notes are on the crystal's structure and ground state.", "The crystal lies 169 meV per atom above another structure of this formula, a measured one (COD 1010169) in space group P6_3mc.", "In r²SCAN, a gap as narrow as this crystal's is often half the real one, or less."]}, "run_times": {"this_property": ["HSE06 single point with band energies (2 atoms, 8×8×8 k-mesh, bands at 2 k-points): 13 s on 16 vCPUs (AMD EPYC).", "r²SCAN single point with independent-particle optics, 2 runs (2 atoms, 11×11×11 k-mesh): 1 s (1 k-point for the optics, 4 empty bands) and 3 s (7 empty bands) on 4 vCPUs (AMD EPYC).", "Together these used 3.7 vCPU-minutes."]}}